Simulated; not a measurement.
{"formula": "Ba2TiO4", "space_group": "P2_1/c", "property": "point defect", "of": {"defect": "Ta on Ti's site"}, "method": {"name": "HSE06 supercell at one k-point, with the atoms relaxed from where r²SCAN left them after a search in PBEsol, and corrected for its size, with r²SCAN's changes of energy in a larger supercell of 112 atoms", "program": "VASP 6.6.1, with our DFT code for the band gap and the permittivities, and pydefect 0.10.1 for the correction", "known_error": "Twenty donors' levels were 0.13 eV from measured ones on average, but the eight deeper than 0.1 eV were 0.3 off and the worst 1.2; those tests had no larger supercell and no relaxation in the hybrid."}, "notes": ["Charges from +1 to −1 were calculated, in a supercell of 56 atoms whose images lie 9.8 Å apart. There, at one mean-value k-point, away from Γ, VASP relaxed 16 defect structures with PBEsol, and then, with r²SCAN, the best at each charge that the defect held. A relaxation stops, often at its first step in the second functional, once it is predicted to gain under 4 meV more in the first or 8 meV in the second, and that gain is counted. One that runs out of steps may have up to 50 meV left. The size correction (after Kumagai and Oba) uses a static permittivity of 13.0 to 16.5 by axis.", "Where Ta has a partly filled d or f shell, its levels are less sure, since its starting structures and spins come from semilocal functionals, and a hybrid too can misplace such a shell.", "Each charge's spin was chosen at a k-point that splits degenerate levels, and in PBEsol unless another came close there, so a higher one may be the true one. Only the nearest neighbours are listed, so longer bonds may be left out.", "In such a compound of Ti, HSE06's gap may be too wide as well as too narrow, and the levels' depths err with it.", "Spin–orbit coupling is left out, though it is strong in the 5d shell of Ta, so any level or spin that involves that shell is less sure.", "The remaining notes are on the crystal's structure and ground state.", "In a wide-gap oxide of Ti, V, Nb, Ta, Mo or W, the gap in r²SCAN is typically 0 to 15% below the measured edge of absorption, by our tests."], "caution": "Some of these results are doubtful; see the notes after them.", "values": {"host_band_gap_eV": 5.76, "stable_charges": null, "transition_levels": [{"charges": "+1/-1", "above_valence_band_eV": null, "below_conduction_band_eV": null}]}, "structure": {"cell": {"a": 6.148, "b": 7.682, "c": 11.873, "beta": 117.45}, "sites": [["Ba", "4e", 0.0251, -0.0011, 0.3007], ["Ba", "4e", 0.3069, 0.1594, 0.0743], ["Ti", "4e", 0.3434, 0.72, 0.0828], ["O", "4e", 0.1424, 0.6755, 0.6375], ["O", "4e", 0.2591, 0.6813, 0.4281], ["O", "4e", 0.2791, 0.0091, 0.5655], ["O", "4e", 0.3336, 0.2397, 0.8116]], "relaxed_in": "r²SCAN", "starting_structure": "a measured one from the Crystallography Open Database"}, "ground_state": {"method": "r²SCAN", "program": "our DFT code", "energy_above_hull_meV_per_atom": 0, "magnetic_order": "none"}, "notes_on_the_results": {"notes": ["VASP then relaxed the perfect cell and three of the defect's structures in HSE06, on the same lattice. The perfect cell's atoms moved by up to 0.03 Å, which gained 0.06 eV, and the defect's structures were given the same moves beforehand. The valence-band top is the perfect cell's highest level, moved by r²SCAN's step from its k-point to the true top. The gap of 5.76 eV is HSE06's by our DFT code on r²SCAN's structure, plus the 0.03 eV by which relaxing widened it at the cell's k-point.", "The study in r²SCAN has these doubts. At a charge of −1, but for the move of the conduction-band bottom to HSE06's, electrons are bound hardly more deeply than in the perfect crystal, if at all, and may lie on the host. So that charge isn't counted. Whether a charge more negative than +1 is stable isn't known, since that turns on an energy that this method can't give. The hybrid started only from its structures, so a level beside a charge of −1 isn't settled here either.", "With r²SCAN, VASP also relaxed the states that are stable or nearly so in a larger supercell, of 112 atoms whose images lie 13.1 Å apart, and corrected them likewise. That changed their energies by −0.02 eV at +1, −0.01 eV at 0 and −0.04 eV at −1. HSE06 wasn't run in that cell, and its energies at those charges are given the same changes.", "As the Fermi level rises through the gap, the defect's charge seems to go from +1 to −1. (+1/−1) isn't settled, and came out 4.83 eV above the valence-band top and 0.94 eV below the conduction-band bottom. It takes more than one electron at once, but there the charge 0 lies 0.09 eV higher, so near that a negative U isn't shown.", "Counting from the valence-band top, the study from r²SCAN's energies, in HSE06's gap of 5.73 eV on r²SCAN's structure, has (+1/−1) at 4.83 eV. Not all of that study's levels are settled.", "At a charge of +1, it has 4 O at 1.82 to 1.85 Å, where Ti had 4 O at 1.78 to 1.82 Å. At a charge of −1, it has 4 O at 1.90 to 1.97 Å, where Ti had 4 O at 1.78 to 1.82 Å, and one O atom has moved 1.4 Å off its site.", "The defect's own relaxation in HSE06 gained 0.01 eV at +1, 0.03 eV at 0 and 0.03 eV at −1.", "The following capture's numbers are only for information, and aren't settled, since one of its two states isn't counted as stable. At a charge of −1 the defect can capture a hole from the valence-band top, which frees 4.74 eV. The atoms then rearrange, by 10.6 amu^½ Å in mass-weighted distance, and give 1.15 eV to phonons, so the emission peaks at 3.59 eV. Of that relaxation, 0.40 eV is the correction for the cell's size, mostly for the ions' polarisation beyond it. The motion and its forces are only those within the cell. An atom moves by 1.5 Å or more, so that distance is too long if a like site lies nearer. By the forces that set off that motion, the phonons' mean energy is 41 meV, and so the Huang–Rhys factor is 28. That makes the band 0.51 eV wide at half its height in the cold, and 0.63 eV at 300 K. The two states' parabolas cross 2.8 eV up, which is the classical barrier to capture without light. Any error in HSE06's gap passes into these energies. This capture is at the level (0/−1), 4.74 eV above the valence-band top and 1.02 eV below the conduction-band bottom. That isn't among the levels above, since the state at a charge of 0 misses being stable by 0.09 eV where it comes nearest. In that state, with one unpaired electron and 47% of the atoms' spin on one Ta, it has 4 O at 1.83 to 1.93 Å, where Ti had 4 O at 1.78 to 1.82 Å."]}, "run_times": {"this_property": ["Our DFT code, r²SCAN single point (28 atoms, 24 k-points): 14 s on 4 vCPUs (AMD EPYC).", "Our DFT code, HSE06 single point with band energies (28 atoms, 12 k-points, bands at 7 k-points): 4.8 min on 16 vCPUs (AMD EPYC).", "Our DFT code, r²SCAN single point with band energies (28 atoms, 40 k-points, bands at 4 k-points): 10 s on 16 vCPUs (AMD EPYC).", "Our DFT code, r²SCAN DFPT Γ-point phonons, permittivity and Born charges with their ground state (28 atoms, 24 k-points, further k-points of its own for the field's response): 1.8 min on 16 vCPUs (AMD EPYC).", "pydefect, finite-size charge corrections, 20 runs: 2 to 3 s each on 4 vCPUs, summing to 44 s.", "Its runs, timed or not, include those on the perfect crystal, and the semilocal search for the defect's structures."]}}